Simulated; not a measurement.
{"property": "binding energies and charge levels of a defect pair", "host": "silicon", "formula": "Si", "space_group": "Fd-3m", "defect": "S on a site of Si next to an interstitial C", "symbol": "S_Si–C_i", "method": "The defects' values and the gaps are calculated by DFT, and not measured. The main ones are the hybrid HSE06's, with r²SCAN's beside them where those were obtained. The program is the DFT code, a plane-wave PAW code, at 420 eV, with one mean-value k-point in each supercell. In every functional the cell is held at r²SCAN's lattice, and the host's sites and the distances between them are r²SCAN's. At each charge r²SCAN relaxed many starts in the small cell (sites, bonds made or broken, spins and random moves), and the best of those in the main cell. HSE06 then relaxed the best few at the charges that might be stable, with further starts where a carrier might settle on one atom. In the main cell the lowest states' energies add r²SCAN's change from that k-point to a 2×2×2 mesh. Charged cells have Kumagai and Oba's correction (Phys. Rev. B 89, 195205), by our own code, with the static permittivity. Band edges are the perfect crystal's in the same functional, a hybrid's from a coarse mesh plus r²SCAN's change to a fine one, and they aren't shifted to the measured gap. As a check of the size, r²SCAN's lowest structures were relaxed again in the large cell. There is no spin–orbit coupling, dispersion term or vibrational energy. Each run's spin is collinear and fixed. Open shells with no net spin were tried only on dangling bonds in a covalent crystal, or where some moments had turned over by themselves. Holes on separate anions were mostly tried only with parallel spins, so their net spin is undecided.", "known_error": "Against 60 measured levels of pairs, most of them in Si and none a deep one in an oxide, this method's HSE06 missed by 0.09 eV on average and by at most 0.42, so close levels or spins may be in the wrong order, and 14 of the 60 came out metastable or at or beyond a band's edge. Against 18 measured binding energies HSE06 missed by 0.21 eV on average and by at most 0.74, nearly always binding too strongly. Other functionals' values weren't checked against measurements. Levels in wide-gap oxides and nitrides are probably less sure, since they move with the share of exact exchange. The large cell moved about 95% of r²SCAN's levels and bindings by 0.09 eV or less, though it tends to move a layered host's further. Searching 61 defects again, with three times the random moves, found a lower state in HSE06 for 5 of them, by 0.2 to 0.5 eV, and at 7 of 183 stable charges.", "definitions": "The two parts are nearest neighbours of their kinds of site, and an interstitial lies beside its partner or on an atom beside it. A binding energy is the separate parts' energy less the pair's, so it's positive where they attract. At a fixed charge the parts share it in the cheapest way that their counted states allow, which may leave a hole (h⁺) or an electron (e⁻) to the crystal. At a given Fermi level each has its own stable charge, and electrons come and go at that level. A neutral defect is the lowest of its neutral state and its charged ones with their carriers given to the crystal, at the band's edge or self-trapped. Each charge has the lowest sites, shape and spin that were found for it, so a level may join states on unlike sites. Levels are thermodynamic. Stable charges, structures and unlabelled values are HSE06's. A level at or just beyond an edge is of a localised state, and may lie inside the real gap, above all where HSE06's is too narrow. Another functional's values are for the same charges, from its own valence band, and may lie outside its own gap. They're left out where no such state was obtained in it, or its lowest isn't counted. A state isn't counted if a carrier has over 30% of its weight spread on the far half of the atoms, so shallow, hydrogen-like levels are missing, and such a donor or acceptor shows as charged across the gap. Nor is one in which the host breaks down at an extreme charge, by joining its anions with more holes than the parts bring or by further atoms leaving their sites, though most that have a milder charge's shape do count, as do most pairs with v_O at +2. Such states weren't searched in full. A state's energy is its cell's less the perfect cell's, with its electrons exchanged at the valence band's top and no reservoir for its atoms. Its nearest atoms are in Å from its middle. An atom's moment is the spin in its share of the cell, which can be a neighbour's dangling bond's. A small v is a vacancy.", "notes_with_values_in_HSE06_unless_they_name_another_method": ["Some of these results are doubtful; see the notes after them."], "band_gap_eV": {"HSE06": 1.14, "r2SCAN": 0.77}, "binding_energies": {"at_fixed_charge": [{"reaction": "S_Si(+1) + C_i(0) → S_Si–C_i(+1)", "binding_eV": {"HSE06": 2.0, "r2SCAN": 1.85, "r2SCAN_in_the_large_cell": 1.83}}, {"reaction": "S_Si(0) + C_i(0) → S_Si–C_i(0)", "binding_eV": {"HSE06": 2.75, "r2SCAN": 2.46, "r2SCAN_in_the_large_cell": 2.44}}], "by_fermi_level_in_HSE06": [{"fermi_level": "the valence band's top", "reaction": "S_Si(+2) + C_i(+1) + 2 e⁻ → S_Si–C_i(+1)", "binding_eV": {"HSE06": 1.14}}, {"fermi_level": "mid-gap", "reaction": "S_Si(+1) + C_i(0) + e⁻ → S_Si–C_i(0)", "binding_eV": {"HSE06": 2.41}}, {"fermi_level": "the conduction band's bottom", "reaction": "S_Si(0) + C_i(-1) → S_Si–C_i(0) + e⁻", "binding_eV": {"HSE06": 2.62}}], "between_neutral_defects_in_HSE06": {"binding_eV": {"HSE06": 2.75}, "with_their_carriers_in_the_crystal": []}}, "stable_charges_in_HSE06": [1, 0], "charge_transition_levels": [{"transition": "(+1/0)", "above_valence_band_eV": {"HSE06": 0.16, "r2SCAN": -0.02, "r2SCAN_in_the_large_cell": -0.03}, "below_conduction_band_in_HSE06_eV": 0.98}], "parts_alone": {"S_Si": {"stable_charges_in_HSE06": [2, 1, 0], "charge_transition_levels": [{"transition": "(+2/+1)", "above_valence_band_eV": {"HSE06": 0.54, "r2SCAN": 0.22, "r2SCAN_in_the_large_cell": 0.22}, "below_conduction_band_in_HSE06_eV": 0.61}, {"transition": "(+1/0)", "above_valence_band_eV": {"HSE06": 0.91, "r2SCAN": 0.58, "r2SCAN_in_the_large_cell": 0.57}, "below_conduction_band_in_HSE06_eV": 0.24}]}, "C_i": {"stable_charges_in_HSE06": [1, 0, -1], "charge_transition_levels": [{"transition": "(+1/0)", "above_valence_band_eV": {"HSE06": 0.33, "r2SCAN": 0.13, "r2SCAN_in_the_large_cell": 0.12}, "below_conduction_band_in_HSE06_eV": 0.82}, {"transition": "(0/-1)", "above_valence_band_eV": {"HSE06": 1.01, "r2SCAN": 0.7, "r2SCAN_in_the_large_cell": 0.69}, "below_conduction_band_in_HSE06_eV": 0.13}]}}, "states": [{"method": "HSE06, with r²SCAN's change to the finer mesh in its energy", "charge": 2, "stable_for_fermi_levels_eV": null, "net_spin_μB": 0, "structure": "One Si lies between the sites, with 1 C at 1.84 Å, 1 S at 2.10 Å and 3 Si at 2.37 to 2.93 Å. One S lies between the sites, with 3 Si at 2.10 to 2.29 Å. One C lies 0.33 Å from a 4-fold site of Si, with 4 Si at 1.84 to 2.05 Å. A 4-fold site of Si is empty, 1.05 Å from the Si, 1.25 Å from the S and 2.66 Å from the C.", "energy_eV": {"HSE06": -514.129}, "of_which_Kumagai_Oba_correction_eV": 0.46}, {"method": "HSE06, with r²SCAN's change to the finer mesh in its energy", "charge": 1, "stable_for_fermi_levels_eV": [0.0, 0.16], "net_spin_μB": 1, "structure": "One C lies 0.87 Å from a 4-fold site of Si, with 1 S at 1.73 Å and 2 Si at 1.89 Å. One S lies 0.92 Å from a 4-fold site of Si, with 1 C at 1.73 Å and 3 Si at 2.26 to 2.82 Å. Those two atoms are 1.73 Å apart. Its largest moments, in μB, are 0.59 on C.", "energy_eV": {"HSE06": -514.564}, "of_which_Kumagai_Oba_correction_eV": 0.126, "nearest_atoms": ["C 0.11 -0.12 -0.85", "S -0.11 0.12 0.85", "Si -1.12 1.11 -1.59", "Si 1.37 -1.38 -1.47", "Si 1.64 1.30 1.66", "Si -1.29 -1.64 1.65", "Si 0.15 2.64 2.86", "Si -2.64 -0.16 2.85"], "next_state_found": {"method": "HSE06, with r²SCAN's change to the finer mesh in its energy", "higher_by_eV": {"HSE06": 0.26}, "net_spin_μB": 1, "structure": "One Si lies between the sites, with 1 C at 1.89 Å, 1 S at 2.12 Å and 2 Si at 2.37 to 2.72 Å. One S lies between the sites, with 3 Si at 2.12 to 2.26 Å. One C lies 0.35 Å from a 4-fold site of Si, with 4 Si at 1.89 to 2.02 Å. A 4-fold site of Si is empty, 1.14 Å from the Si, 1.20 Å from the S and 2.68 Å from the C. Its largest moments, in μB, are 0.47 on Si."}}, {"method": "HSE06, with r²SCAN's change to the finer mesh in its energy", "charge": 0, "stable_for_fermi_levels_eV": [0.16, 1.14], "net_spin_μB": 0, "structure": "One S lies between the sites, with 3 Si at 2.08 to 2.63 Å. One C lies on a 4-fold site of Si, with 4 Si at 1.94 to 2.02 Å. Those two atoms are 3.24 Å apart. Of the host's other atoms, these have drawn apart: Si–Si from 2.36 to 3.75 Å.", "energy_eV": {"HSE06": -514.406}, "of_which_Kumagai_Oba_correction_eV": 0, "nearest_atoms": ["S -0.74 -0.33 1.40", "C 0.74 0.33 -1.40", "Si -0.18 -1.09 -0.45", "Si 1.89 -0.82 -2.52", "Si -0.50 1.50 -2.45", "Si 1.77 1.49 -0.10", "Si -2.50 0.75 1.84", "Si 0.81 -2.46 1.31", "Si -0.82 1.91 3.01", "Si 1.97 -1.01 2.79", "Si 0.59 0.38 4.17"]}, {"method": "HSE06, with r²SCAN's change to the finer mesh in its energy", "charge": -2, "stable_for_fermi_levels_eV": null, "net_spin_μB": 0, "structure": "One Si lies between the sites, with 1 S at 2.13 Å and 3 Si at 2.32 to 2.65 Å. One S lies between the sites, with 2 Si at 2.13 to 2.14 Å and 1 C at 2.74 Å. One C lies 0.90 Å from a 4-fold site of Si, with 3 Si at 1.86 to 1.88 Å. A 4-fold site of Si is empty, 1.02 Å from the Si, 1.36 Å from the S and 3.25 Å from the C.", "energy_eV": {"HSE06": -511.435}, "of_which_Kumagai_Oba_correction_eV": 0.352}], "search": {"charges_tried": [-2, -1, 0, 1, 2, 3, 4], "r2SCAN_relaxations_in_the_small_cell": 518, "r2SCAN_relaxations_in_the_main_cell": 39, "HSE06_relaxations": 10}, "host_crystal": {"lattice": "relaxed in r²SCAN", "primitive_cell_Å": ["0.0000 2.7221 -2.7221", "-2.7221 -2.7221 0.0000", "0.0000 2.7221 2.7221"], "atoms_Å": ["Si -2.0415 0.6805 -2.0416", "Si -0.6805 2.0416 2.0416"], "static_permittivity_in_r2SCAN_xx_yy_zz": [11.7, 11.7, 11.7], "supercells": {"small": {"atoms": 64, "nearest_image_Å": 10.9}, "main": {"atoms": 216, "nearest_image_Å": 16.3, "matrix": [[-3, -6, -3], [-3, 0, 3], [-3, 0, -3]], "k_point": [0.23, -0.23, -0.25]}, "large": {"atoms": 512, "nearest_image_Å": 21.8}}}, "notes_on_the_results": {"notes_with_values_in_HSE06_unless_they_name_another_method": ["S_Si–C_i(0) is metastable: in r²SCAN the same atoms are 0.20 eV lower as another defect, which isn't counted and wasn't itself searched. There: One S lies between the sites, with 1 C at 1.83 Å and 3 Si at 2.09 to 2.65 Å. One C lies 0.61 Å from a 4-fold site of Si, with 1 S at 1.83 Å and 3 Si at 1.96 to 1.99 Å. Those two atoms are 1.83 Å apart.", "S_Si–C_i(0) has the C on a site of Si and the S between the sites, so its binding includes that exchange.", "In r²SCAN, at some Fermi levels, the atoms of S_Si–C_i are lower as another defect of charge 0, which isn't counted. There: One S lies between the sites, with 1 C at 1.83 Å and 3 Si at 2.09 to 2.65 Å. One C lies 0.61 Å from a 4-fold site of Si, with 1 S at 1.83 Å and 3 Si at 1.96 to 1.99 Å. Those two atoms are 1.83 Å apart."]}, "run_times": ["search of many r²SCAN relaxations, four at a time, in the small cell, 12 runs (64 to 65 atoms): 551 to 1,203 s each on 16 vCPUs (AMD EPYC).", "r²SCAN relaxation, in the main cell, 40 runs: 70 to 464 s each on 8 vCPUs (AMD EPYC, Intel Xeon).", "HSE06 band edges, in the primitive cell (2 atoms): 7 s on 32 vCPUs (AMD EPYC).", "r²SCAN band edges, in the primitive cell, 2 runs (2 atoms): 6 to 14 s each on 32 vCPUs (AMD EPYC).", "HSE06 relaxation, in the main cell, 11 runs: 7 to 18 s each on one H100.", "r²SCAN single point, in the main cell on 2×2×2 k-points, 23 runs: 77 to 407 s each on 16 vCPUs (AMD EPYC, Intel Xeon).", "r²SCAN single point, in the main cell, 9 runs: 57 to 145 s each on 8 vCPUs (AMD EPYC).", "r²SCAN relaxation, in the large cell: 113 s on 32 vCPUs (AMD EPYC).", "r²SCAN relaxation, in the large cell, 3 runs: 9 to 15 s each on one H100."]}